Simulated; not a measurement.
{"material": "amorphous SiO₂/largely crystalline HfO₂ with an oxide layer of 75% Sn and 25% Na", "family": "dipole layers between amorphous silica and largely crystalline hafnia", "design": {"dopant": "Na", "codopant": "Sn", "share": 75}, "added_cations_1e14_per_cm2": {"Na": 1.81, "Sn": 5.44}, "method": "Learned potentials made this structure. NEP89 quenched the two films, and PET-MAD relaxed them, and then, with every mass set to 25 u, melted the middle of the stack at 5000 K, held it at 3200 K for 4.5 ps, cooled it to 1400 K in 9 ps and then to 100 K, and relaxed it. r²SCAN at 500 eV (PAW, Γ point, dipole correction) then relaxed it for up to 12 steps, towards 0.12 eV/Å. Atoms tagged 0 stayed where the potentials put them, and those tagged 2 moved as one body. The undoped stacks' and crystalline oxides' values were calculated beforehand in the DFT code, with the same PAW files. A threshold shift is the vacuum step of a blank, which is the same stack with a layer of HfO₂, less this stack's.", "check_against_measurements": "This method missed its check: for six elements, differences between mean shifts were 0.32 V off, where 0.25 was allowed and predicting no change gives 0.44. That supports a large change's direction, and not its size. The other quantities are unchecked. No measured shift was compared for Na. No measured shift was compared for Sn.", "limits": "There is no silicon channel, gate metal or fixed charge, and the layer was put at the interface by hand. The potentials have no explicit long-range electrostatics. PET-MAD's energies favour large dipoles more than r²SCAN's do, so it probably exaggerates differences between layers. The slab's free faces can set its gap. The melt's height is fixed by an assumed volume for each oxide, which the added thickness mostly repeats.", "note": "This is one small glass. Its step scatters from glass to glass by 0.6 to 1.2 V, depending on the layer, so only the mean of many is a prediction. A state's shares are as the DFT code divides it among the atoms, and another division would give other shares.", "zero_of_the_shifts": "The blank only adds HfO₂ to HfO₂, which should shift nothing, yet its vacuum step lies 0.26 ± 0.05 V from that of the stack with no layer, for an unknown cause. So the zero of these shifts is unsure by about that much, and those from the blank were mostly more negative than the measured ones.", "threshold_shift_of_all_cells_V": {"mean": -0.454, "standard_error": 0.077, "cells": 123, "mean_from_the_stack_with_no_layer": -0.196}, "r2SCAN": {"vacuum_step_hafnia_less_silica_eV": -2.209, "slab_gap_eV": 1.402, "highest_filled_state_shares": {"O": 0.94, "Si": 0.04, "Hf": 0.0, "Sn": 0.0, "Na": 0.02}, "lowest_empty_state_shares": {"O": 0.59, "Si": 0.04, "Hf": 0.03, "Sn": 0.34, "Na": 0.0}, "threshold_shift_V": 0.665, "largest_force_left_eV_per_angstrom": 1.144, "dopants": {"Na": {"effective_coordination_number": 3.61, "oxygen_bond_angstrom": 2.291, "share_of_its_oxygens_on_Si": 1.0, "share_of_its_oxygens_on_Hf": 0.0}, "Sn": {"effective_coordination_number": 4.64, "oxygen_bond_angstrom": 2.027, "share_of_its_oxygens_on_Si": 0.45, "share_of_its_oxygens_on_Hf": 0.45}}, "Si_O_Si_bridges": 43, "oxygens_on_one_Si": 12, "O_O_bonds": 0}, "structure_from_the_learned_potentials": {"cell_angstrom": [10.5, 10.5, 29.0], "elements": "O Si Si Si O O O Si O O O O O O O Si O O Si Si O O Si O O Si O O Si O Si O Si O Si O O O Si O O O O O Si Si O O O Si O O O O Si O O Si O O O O O Si O Si O Si Si Si O O O O O Hf O Hf O O Hf Hf Hf Hf Hf O O O Hf O O O O Hf O Hf O O O O O O O O O O O O O Hf O Hf Hf O Hf Hf O O O O Hf Hf O O O Hf O O Hf O Hf Hf Hf O O O Hf O O O O Hf O O O O Sn O Sn O O Sn Sn O Sn O O O O O O Na O Na Sn", "tags": "111010100110101011000100100011101000011111101111011010101000010100111010111121111111212121222221221212221222122122211111211122211122221122122121111111111111111111111", "positions_angstrom": [[4.359, 8.784, 12.817], [4.745, 8.401, 11.24], [1.87, 6.174, 11.787], [6.634, 8.382, 7.412], [3.608, 0.684, 10.511], [3.826, 2.789, 8.727], [5.908, 9.712, 11.146], [9.465, 2.589, 8.18], [0.504, 2.255, 7.716], [2.675, 9.614, 14.64], [1.434, 6.486, 10.247], [0.215, 10.23, 7.673], [5.393, 7.039, 10.912], [9.564, 5.928, 5.992], [3.449, 8.807, 10.373], [0.152, 10.073, 6.038], [9.781, 3.056, 12.544], [2.144, 2.67, 12.222], [8.408, 1.641, 5.743], [4.251, 2.934, 7.187], [5.741, 6.997, 7.414], [1.113, 9.012, 9.857], [5.97, 5.375, 7.335], [7.142, 5.053, 6.271], [4.542, 3.046, 11.209], [5.689, 0.572, 6.005], [8.088, 7.968, 6.869], [10.138, 7.206, 8.303], [3.429, 3.638, 12.268], [0.721, 5.291, 12.466], [2.772, 8.962, 13.155], [8.391, 1.663, 7.378], [4.43, 1.93, 10.001], [6.766, 9.087, 8.854], [2.854, 0.858, 6.051], [1.548, 0.157, 5.379], [4.211, 0.313, 5.335], [1.367, 0.864, 9.865], [0.345, 7.623, 9.762], [5.897, 1.276, 9.583], [2.015, 10.106, 12.211], [7.729, 8.142, 12.538], [10.114, 0.517, 11.704], [4.683, 4.481, 6.888], [9.043, 7.231, 12.407], [9.901, 6.339, 15.133], [7.228, 3.049, 14.434], [9.225, 2.369, 9.812], [3.076, 2.492, 6.126], [6.65, 10.372, 9.786], [8.669, 5.609, 12.274], [6.43, 4.784, 8.771], [9.723, 7.595, 10.977], [9.149, 4.119, 7.783], [2.933, 0.293, 15.766], [2.651, 0.53, 7.661], [2.136, 7.498, 12.736], [9.586, 7.378, 6.769], [9.504, 0.503, 5.344], [8.792, 3.213, 5.344], [6.974, 1.133, 5.154], [3.112, 5.137, 11.654], [6.045, 9.573, 6.499], [2.308, 10.071, 10.498], [5.433, 1.809, 7.042], [8.686, 4.574, 6.289], [8.197, 0.061, 10.125], [8.888, 1.262, 10.988], [9.83, 4.608, 12.918], [1.196, 0.878, 8.295], [7.748, 1.279, 12.26], [10.424, 8.464, 5.872], [3.566, 0.24, 19.122], [2.93, 5.046, 16.974], [10.3, 2.151, 18.377], [8.525, 6.51, 18.133], [10.18, 1.273, 22.03], [3.138, 3.965, 19.729], [5.006, 8.225, 20.099], [6.673, 2.616, 18.471], [3.093, 8.872, 19.679], [10.176, 3.895, 19.634], [10.193, 8.916, 19.757], [6.874, 9.077, 19.68], [6.68, 5.052, 23.419], [8.613, 6.494, 16.102], [4.931, 9.004, 23.784], [1.195, 10.197, 19.694], [4.931, 7.636, 22.313], [9.786, 4.803, 14.531], [3.175, 3.802, 21.833], [6.679, 6.52, 22.024], [10.183, 3.801, 21.836], [10.179, 5.051, 23.422], [3.177, 1.272, 22.028], [8.362, 1.482, 18.342], [4.926, 3.755, 23.784], [1.432, 9.001, 23.785], [1.809, 0.153, 16.917], [10.178, 6.52, 22.029], [4.859, 2.665, 20.164], [1.431, 3.754, 23.796], [1.428, 0.944, 23.846], [8.429, 0.947, 23.844], [4.763, 5.174, 19.252], [8.426, 6.199, 23.843], [6.686, 3.8, 21.836], [4.93, 0.945, 23.838], [1.523, 5.093, 19.53], [4.93, 2.386, 22.312], [6.687, 9.049, 21.83], [1.624, 1.232, 18.567], [1.429, 7.636, 22.31], [1.428, 6.197, 23.843], [8.43, 7.638, 22.311], [1.296, 6.31, 17.78], [2.779, 1.819, 15.164], [5.185, 7.904, 16.432], [8.476, 2.654, 20.18], [1.421, 7.783, 20.257], [10.179, 10.298, 23.416], [6.237, 9.527, 16.473], [7.269, 8.212, 17.92], [5.195, 5.149, 15.74], [3.181, 6.521, 22.028], [6.682, 10.301, 23.415], [10.182, 9.05, 21.829], [9.841, 7.353, 13.821], [6.65, 4.153, 19.716], [6.251, 0.048, 18.407], [1.429, 2.388, 22.32], [8.431, 2.39, 22.317], [3.178, 10.297, 23.415], [8.434, 3.755, 23.794], [1.481, 2.626, 20.228], [8.401, 5.152, 19.793], [3.178, 5.05, 23.42], [6.683, 1.272, 22.025], [6.798, 5.296, 17.802], [4.931, 6.198, 23.846], [8.433, 9.004, 23.786], [4.874, 1.572, 18.262], [3.179, 9.049, 21.828], [3.059, 7.425, 18.19], [0.809, 6.545, 15.877], [6.7, 10.107, 14.602], [0.715, 1.585, 12.886], [5.21, 2.7, 16.536], [7.121, 9.962, 12.755], [4.439, 0.148, 16.483], [10.352, 1.139, 14.609], [4.663, 6.264, 17.398], [3.666, 3.619, 15.651], [3.071, 2.653, 18.134], [8.572, 1.775, 15.111], [8.49, 3.018, 16.749], [10.106, 5.108, 17.982], [10.27, 7.718, 18.163], [8.418, 7.773, 20.181], [3.951, 3.892, 13.746], [8.666, 10.299, 19.493], [7.23, 5.81, 10.462], [8.096, 0.427, 16.579], [4.457, 5.293, 9.826], [6.806, 4.003, 16.154]]}, "structure_after_r2SCAN": {"cell_angstrom": [10.5, 10.5, 29.0], "elements": "O Si Si Si O O O Si O O O O O O O Si O O Si Si O O Si O O Si O O Si O Si O Si O Si O O O Si O O O O O Si Si O O O Si O O O O Si O O Si O O O O O Si O Si O Si Si Si O O O O O Hf O Hf O O Hf Hf Hf Hf Hf O O O Hf O O O O Hf O Hf O O O O O O O O O O O O O Hf O Hf Hf O Hf Hf O O O O Hf Hf O O O Hf O O Hf O Hf Hf Hf O O O Hf O O O O Hf O O O O Sn O Sn O O Sn Sn O Sn O O O O O O Na O Na Sn", "tags": "111010100110101011000100100011101000011111101111011010101000010100111010111121111111212121222221221212221222122122211111211122211122221122122121111111111111111111111", "positions_angstrom": [[4.339, 8.506, 12.703], [4.778, 8.284, 11.136], [1.88, 6.049, 11.603], [6.634, 8.382, 7.412], [3.662, 0.654, 10.47], [3.826, 2.789, 8.727], [5.898, 9.62, 11.164], [9.465, 2.589, 8.18], [0.504, 2.255, 7.716], [2.762, 9.387, 14.533], [1.573, 6.444, 10.055], [0.215, 10.23, 7.673], [5.356, 6.914, 10.744], [9.564, 5.928, 5.992], [3.528, 8.781, 10.241], [0.152, 10.073, 6.038], [9.804, 2.726, 12.111], [2.184, 2.702, 12.249], [8.408, 1.641, 5.743], [4.251, 2.934, 7.187], [5.741, 6.997, 7.414], [1.199, 8.977, 9.77], [5.97, 5.375, 7.335], [7.142, 5.053, 6.271], [4.629, 2.968, 11.197], [5.689, 0.572, 6.005], [8.088, 7.968, 6.869], [10.138, 7.206, 8.303], [3.506, 3.628, 12.187], [0.722, 5.052, 12.093], [2.793, 8.747, 13.05], [8.391, 1.663, 7.378], [4.473, 1.909, 9.957], [6.766, 9.087, 8.854], [2.854, 0.858, 6.051], [1.548, 0.157, 5.379], [4.211, 0.313, 5.335], [1.419, 0.839, 9.862], [0.44, 7.585, 9.678], [5.933, 1.247, 9.553], [2.13, 10.017, 12.144], [7.75, 7.819, 12.246], [10.208, 0.308, 11.661], [4.683, 4.481, 6.888], [9.068, 6.917, 12.199], [9.911, 5.831, 14.892], [7.447, 3.053, 14.24], [9.224, 2.237, 9.782], [3.076, 2.492, 6.126], [6.636, 10.341, 9.831], [8.701, 5.305, 11.933], [6.43, 4.784, 8.771], [9.93, 7.48, 10.96], [9.149, 4.119, 7.783], [3.198, 0.113, 15.557], [2.651, 0.53, 7.661], [2.032, 7.354, 12.607], [9.586, 7.378, 6.769], [9.504, 0.503, 5.344], [8.792, 3.213, 5.344], [6.974, 1.133, 5.154], [3.173, 5.077, 11.473], [6.045, 9.573, 6.499], [2.391, 10.022, 10.389], [5.433, 1.809, 7.042], [8.686, 4.574, 6.289], [8.092, 0.086, 10.474], [9.064, 1.343, 11.166], [9.87, 4.292, 12.509], [1.196, 0.878, 8.295], [8.0, 1.049, 12.639], [10.424, 8.464, 5.872], [3.816, -0.011, 18.945], [3.12, 4.816, 16.687], [10.578, 1.894, 18.225], [8.764, 6.167, 18.113], [10.452, 1.016, 21.872], [3.415, 3.7, 19.585], [5.252, 7.946, 19.919], [6.974, 2.211, 18.359], [3.332, 8.611, 19.502], [10.449, 3.596, 19.493], [10.458, 8.625, 19.574], [7.128, 8.78, 19.458], [6.952, 4.794, 23.26], [8.626, 5.785, 15.911], [5.203, 8.746, 23.625], [1.453, 9.891, 19.437], [5.203, 7.378, 22.154], [9.893, 4.367, 14.132], [3.447, 3.544, 21.674], [6.951, 6.262, 21.866], [10.455, 3.544, 21.678], [10.451, 4.793, 23.263], [3.45, 1.015, 21.869], [8.663, 1.19, 18.024], [5.199, 3.497, 23.625], [1.704, 8.743, 23.626], [2.064, 0.086, 16.697], [10.451, 6.263, 21.87], [5.148, 2.436, 20.004], [1.704, 3.496, 23.637], [1.701, 0.686, 23.687], [8.701, 0.69, 23.686], [4.944, 4.936, 19.052], [8.698, 5.941, 23.684], [6.959, 3.542, 21.677], [5.203, 0.688, 23.679], [1.789, 4.806, 19.285], [5.202, 2.128, 22.154], [6.959, 8.792, 21.671], [1.911, 1.001, 18.418], [1.701, 7.378, 22.152], [1.7, 5.94, 23.684], [8.702, 7.38, 22.152], [1.482, 5.962, 17.514], [3.181, 1.602, 14.853], [5.328, 7.674, 16.408], [8.74, 2.384, 19.998], [1.678, 7.526, 20.121], [10.452, 10.04, 23.258], [6.457, 9.236, 16.272], [7.556, 7.88, 17.726], [5.501, 4.994, 15.677], [3.453, 6.264, 21.87], [6.954, 10.043, 23.256], [10.454, 8.792, 21.67], [9.733, 6.94, 13.692], [6.972, 3.774, 19.563], [6.454, -0.299, 18.204], [1.701, 2.131, 22.161], [8.704, 2.132, 22.159], [3.451, 10.039, 23.256], [8.707, 3.498, 23.636], [1.751, 2.365, 20.084], [8.706, 4.876, 19.748], [3.45, 4.792, 23.261], [6.955, 1.014, 21.867], [7.103, 4.938, 17.818], [5.203, 5.94, 23.687], [8.705, 8.746, 23.628], [5.163, 1.308, 18.038], [3.451, 8.791, 21.669], [3.173, 7.173, 18.003], [0.795, 6.087, 15.646], [6.738, 9.528, 14.379], [1.032, 1.217, 12.762], [5.572, 2.528, 16.404], [7.365, 9.674, 12.589], [4.687, -0.059, 16.272], [10.647, 1.209, 14.52], [4.786, 6.023, 17.282], [4.049, 3.388, 15.499], [3.366, 2.42, 17.969], [8.728, 1.647, 14.785], [8.736, 2.762, 16.533], [10.309, 4.79, 17.837], [10.504, 7.392, 17.986], [8.682, 7.486, 20.014], [4.024, 4.04, 13.637], [8.939, 9.989, 19.196], [6.715, 5.258, 10.785], [8.217, 0.234, 16.234], [4.14, 5.563, 9.424], [7.25, 4.034, 15.956]]}, "run_times": ["melt and quench of 2 cells with the learned potential PET-MAD, 64 runs (165 atoms): 2,116 to 9,102 s each on 4 vCPUs (AMD EPYC, Intel Xeon).", "r²SCAN relaxation, 128 runs (165 atoms): 138 to 1,027 s each on 16 vCPUs (AMD EPYC, Intel Xeon).", "HSE06 single point, 4 runs (165 atoms): 750 to 912 s each on 16 vCPUs (Intel Xeon)."]}